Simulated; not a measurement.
{"formula": "LiCe2HO3", "space_group": "Immm", "property": "effective masses", "method": {"name": "r²SCAN without spin–orbit coupling or phonons, as the bare bands' conductivity masses, averaged over each edge's carriers at 300 K", "program": "The DFT code and BoltzTraP2 26.3.1", "known_error": "Our tests don't cover masses that fail their checks, or that are from a gap under 0.1 eV."}, "notes": ["Carrier masses, by BoltzTraP2 on the DFT code's bands in r²SCAN without spin–orbit coupling, whose gap is 0.08 eV. They are averaged over the carriers in all of a band edge's valleys at 300 K, with one relaxation time. The figures in these notes are only a guide, and aren't given as values.", "The calculated cell is nearly 2 copies of a smaller one. That folds the bands, so the next band can be the same one, brought from another wavevector.", "The remaining notes are on the crystal's structure and ground state.", "r²SCAN leaves the 4f electron of trivalent Ce at the Fermi level, which can make an insulator a metal. A partly filled 4f shell has several states in r²SCAN, and a calculation can end in one that is up to 0.1 eV per atom above the lowest.", "Beside the open 4f shell of trivalent Ce, Eu or Yb, the gap in r²SCAN usually opens at the 4f levels, and was 4 to 8 times too narrow in our tests on five oxides.", "r²SCAN can choose the wrong magnetic order, or give one to a crystal that really has none."], "caution": "Some of these results are doubtful; see the notes after them.", "structure": {"cell": {"a": 3.505, "b": 3.734, "c": 12.737}, "sites": [["Li", "2a", 0, 0, 0], ["Ce", "4i", 0, 0, 0.363], ["O", "2d", 0.5, 0, 0.5], ["O", "4i", 0, 0, 0.1771], ["H", "2b", 0, 0.5, 0.5]], "relaxed_in": "r²SCAN", "starting_structure": "a calculated one from the Materials Project"}, "values": {"electron_mass_mₑ": null, "hole_mass_mₑ": null}, "ground_state": {"method": "r²SCAN", "program": "dft", "energy_above_hull_meV_per_atom": 1, "magnetic_order": "ferromagnetic", "kind_of_order_is_decided_in_this_method": false}, "notes_on_the_results": {"notes": ["Electrons: 0.61 mₑ along a, 0.78 along b and 3.03 along c, with a harmonic mean of 0.93. Their density-of-states mass, that of one band with both spins which would hold as many carriers as all their valleys do, is 0.97 mₑ. At the edge's own wavevector, the next band of its spin lies 1.00 eV higher. Among the states within 0.1 eV of the edge, that vertical distance falls to about 0.90 eV. The other spin's edge lies about 0.15 eV higher.", "Holes: 3.74 mₑ along a, 8.91 along b and 17.3 along c, with a harmonic mean of 6.86. Their density-of-states mass, that of one band with both spins which would hold as many carriers as all their valleys do, is 4.05 mₑ. At the edge's own wavevector, the next band of its spin lies 0.13 eV lower. Among the states within 0.1 eV of the edge, that vertical distance falls to about 0.01 eV. The other spin's edge lies about 2.37 eV lower.", "With a gap under 0.1 eV the masses are unsure, since a slight error in the levels could close it, or change a light mass greatly.", "The remaining notes are on the crystal's structure and ground state.", "The magnetic order is undecided, since the lowest states are too close to rank with confidence.", "A distortion to a lower symmetry shifts atoms by up to 0.06 Å, which is averaged out in the structure that is given."]}, "run_times": {"this_property": ["r²SCAN single point with band energies, 6 runs (14 atoms, 576 k-points, spin-polarised): from 3.1 min (bands at 1 k-point) to 5.0 min (bands at 264 k-points) on 16 vCPUs (AMD EPYC), summing to 24 min.", "BoltzTraP2, band interpolation and Boltzmann transport (14 atoms, 7 bands, 700 irreducible k-points): 20 s on 4 vCPUs (AMD EPYC).", "Together these used 6.5 vCPU-hours."]}}